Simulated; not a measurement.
{"formula": "Zr3Ru2Ga4", "space_group": "C2/m", "property": "orbital make-up of the electronic states", "method": {"name": "r²SCAN, with Löwdin's projections of the states", "program": "our DFT code", "known_error": "In our tests on 61 crystals, our DFT code and VASP agreed within 0.05 eV on a centre and 1 point on a share nine times in ten, but another choice of orbitals often changes a share by 10 to 60% of itself, and typically moves a centre by 0.1 eV, or by 0.3 for an early metal's d and 0.7 for a metal's p."}, "notes": ["Our DFT code projects the states on free atoms' orbitals, made orthogonal by Löwdin's method, and our own script averages over energy, so counts and shares are approximate.", "A shell's centre is the mean energy of the middle 80% of its filled states, over all its element's atoms, and its marks are the means around their 10% and 90% points. Its count includes its share of the bonds, so a formally empty shell has one too.", "Energies are from the Fermi level, and states are counted down to −12 eV, or −17 for Zr 4d, Ga 4s and Ga 4p. A shell may have gaps between its marks, so its centre is a mean and needn't be a level. Weight in a distant band can pull a mark far out, and the centre too.", "Densities of states are of both spins, and are converged to about 5%, except beside narrow peaks and in dips. Those at the Fermi level are averaged over about 0.1 eV, so beside a steep edge they take in its tail.", "The rest of the states lies in shells that aren't named, such as most elements' outer s, or in no orbital, as between the atoms. Most metals' empty p shells aren't projected on, so their neighbours' counts and shares take in part of that weight."], "values": {"filled_shells": {"Zr 4d": {"electrons_per_atom": 3.0, "centre_eV": -2.1, "lower_mark_eV": -5.7, "upper_mark_eV": -0.4}, "Ru 4d": {"electrons_per_atom": 7.4, "centre_eV": -2.35, "lower_mark_eV": -4.3, "upper_mark_eV": -0.8}, "Ga 4s": {"electrons_per_atom": 1.1, "centre_eV": -6.93, "lower_mark_eV": -8.9, "upper_mark_eV": -2.8}, "Ga 4p": {"electrons_per_atom": 2.3, "centre_eV": -2.88, "lower_mark_eV": -6.4, "upper_mark_eV": -0.7}}, "states_at_the_fermi_level_per_eV_per_atom": 0.65, "mean_states_per_eV_per_atom_in_ranges_from_the_fermi_level": {"−1.5 to 0 eV": 0.73, "−0.3 to 0 eV": 0.62, "0 to 0.3 eV": 0.5, "0 to 1.5 eV": 0.51}, "shares_at_the_fermi_level_percent": {"Zr 4d": 44, "Ru 4d": 31, "Ga 4p": 19, "Ga 4s": 2, "the rest": 4}, "states_at_the_fermi_level_per_eV_per_atom_of_its_element": {"Zr 4d": 0.86, "Ru 4d": 0.92, "Ga 4s": 0.024, "Ga 4p": 0.27}}, "structure": {"cell": {"a": 10.262, "b": 4.183, "c": 7.999, "beta": 113.55}, "sites": [["Zr", "2a", 0, 0, 0], ["Zr", "4i", 0.3528, 0, 0.319], ["Ru", "4i", 0.3224, 0, 0.6501], ["Ga", "4i", 0.07, 0, 0.3919], ["Ga", "4i", 0.2872, 0, 0.9374]], "relaxed_in": "r²SCAN", "starting_structure": "a calculated one from the Alexandria database"}, "ground_state": {"method": "r²SCAN", "program": "our DFT code", "energy_above_hull_meV_per_atom": 91, "magnetic_order": "none"}, "notes_on_the_results": {"notes": ["Within 1.5 eV of the Fermi level the density of states, per eV and atom and averaged over about 0.1 eV, is highest (1.05) at the lower end of that range. Within 1.5 eV of the Fermi level it is lowest (0.37) at +0.95 eV."]}, "run_times": {"this_property": ["Our DFT code, r²SCAN single point with density of states (9 atoms, 10×10×10 k-mesh, 18×18×18 k-mesh for the density of states): 1.7 min on 16 vCPUs (AMD EPYC)."]}}